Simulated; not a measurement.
{"formula": "RbAuI3", "space_group": "C2/m", "property": "relaxed structure and ground state", "method": {"name": "r²SCAN0", "program": "dft", "in_general": "The crystal is relaxed with density functional theory in a plane-wave PAW code, using r²SCAN0, a hybrid of r²SCAN with a quarter of exact exchange, with spin. DFT starts from a learned potential's guess (PET-MAD or PET-OMat) where that lies near the starting structure, and from the starting structure too where the guess goes far. A few collinear magnetic orders are tried wherever a moment survives, and the relaxation keeps the starting symmetry unless such an order lowers it. All this is at 0 K, for perfectly ordered crystals, without zero-point energy, spin–orbit coupling, a Hubbard U or long-range dispersion forces. Here r²SCAN relaxes each crystal first and searches its magnetic orders. r²SCAN0 then relaxes it again on a coarser k-mesh, and its energy is corrected to the usual mesh by the change that r²SCAN shows between the two. In HSE06, where we tested it, that leaves an error of about 2 meV per atom in an insulator, and up to 20 in a metal. Where both functionals give a crystal no moments and a gap of over 0.15 eV, and r²SCAN shows that the coarser mesh displaces its structure, that is corrected in the same way.", "caveats": ["Here k is in the reciprocal axes of the conventional cell. r²SCAN0 is meant for wide gaps. In our tests, those that it put under 5 eV were 0.8 eV too wide on average.", "Spin–orbit coupling, which is left out, may narrow this gap. In our tests on 207 iodides, pooled over methods from PBE and r²SCAN to hybrids and G₀W₀, it took 0.2 eV off the gap in the median, and up to 0.5."]}, "structure": {"cell": {"a": 13.254, "b": 7.899, "c": 9.175, "beta": 116.9}, "sites": [["Rb", "4i", 0.2187, 0, 0.7302], ["Au", "2a", 0, 0, 0], ["Au", "2d", 0, 0.5, 0.5], ["I", "4i", 0.2175, 0, 0.1331], ["I", "8j", 0.0501, 0.2649, 0.3386]], "relaxed_in": "r²SCAN0", "starting_structure": "a measured one from the Crystallography Open Database", "before_relaxation": {"space_group": "C2/m", "cell": {"a": 13.594, "b": 7.932, "c": 8.725, "beta": 119.74}, "sites": [["Rb", "4i", 0.2328, 0, 0.7357], ["Au", "2a", 0, 0, 0], ["Au", "2d", 0, 0.5, 0.5], ["I", "4i", 0.2172, 0, 0.1493], ["I", "8j", 0.0357, 0.2656, 0.3177]]}}, "values": {"volume_Å3_per_atom": 42.83, "density_g_per_cm3": 5.14, "formation_energy_eV_per_atom": -0.836, "band_gap_eV": 2.3, "least_direct_gap_eV": 2.47, "magnetic_order": "none"}, "measured": ["Measured at 295 K: a = 13.594 Å, b = 7.932 Å, c = 8.725 Å and β = 119.74° (Matsushita et al., Acta Crystallographica E, 2005; COD 2206809). The relaxed volume is 4.9% larger. In the measured cell, the relaxed fractional coordinates put every atom within 0.19 Å of its measured place."], "notes_on_the_results": {"notes": ["Relaxed RbAuI₃: space group C2/m, 10 atoms in the primitive cell, 42.83 Å³ per atom, 5.14 g/cm³", "Neighbours: Rb has 9 I at 3.70 to 4.11 Å. Au1 has 6 I (2 at 2.57 and 4 at 3.55 Å, the nearest two 180° apart). Au2 has 4 I at 2.64 Å [AuI₄ square]. I1 has 1 Au at 2.57 Å and 3 Rb (1 at 3.70 and 2 at 4.11 Å). I2 has 2 Au at 2.64 and 3.55 Å and 3 Rb (1 at 3.87, 1 at 3.88 and 1 at 3.93 Å).", "Formation energy: −0.836 eV per atom, from bcc Rb (space group Im-3m), fcc Au (space group Fm-3m) and solid I₂ (space group Cmce).", "Magnetism: no moments.", "r²SCAN had relaxed the crystal to 42.15 Å³ per atom.", "Band gap (r²SCAN0): 2.30 eV, indirect, from the zone-boundary point k = (1, 0, 0) to the zone-boundary point k = (0.5, 0.5, 0). The least direct gap is 2.47 eV, at a point near k = (0.15, 0.52, 0.01). Spin–orbit coupling, which is left out, may narrow this gap. In our tests on 207 iodides, pooled over methods from PBE and r²SCAN to hybrids and G₀W₀, it took 0.2 eV off the gap in the median, and up to 0.5. On this structure r²SCAN's gap is 1.03 eV, and its least direct gap is 1.25 eV. Here k is in the reciprocal axes of the conventional cell. r²SCAN0 is meant for wide gaps. In our tests, those that it put under 5 eV were 0.8 eV too wide on average."]}, "run_times": {"this_calculation": ["r²SCAN single point, 4 runs (10 atoms): from 7 s (3×3×3 k-mesh) to 21 s (128 k-points) on 4 vCPUs (Intel Xeon), summing to 66 s.", "r²SCAN relaxation, 3 runs (10 atoms): from 8 s (96 k-points, 2 steps) to 20 s (48 k-points, 8 steps) on 16 vCPUs, summing to 38 s.", "r²SCAN0 relaxation (10 atoms, 3×3×3 k-mesh, 6 steps): 4.8 min on 16 vCPUs (Intel Xeon).", "r²SCAN single point with band energies (10 atoms, 24 k-points, bands at 61 k-points): 10 s on 16 vCPUs (Intel Xeon).", "r²SCAN single point with band energies, 2 runs (10 atoms, 24 k-points): 9 s (bands at 15 k-points) and 13 s (bands at 27 k-points) on 4 vCPUs (Intel Xeon).", "r²SCAN0 single point with band energies (10 atoms, 36 k-points, bands at 3 k-points): 69 s on 16 vCPUs (Intel Xeon).", "Together these used 1.9 vCPU-hours."]}}